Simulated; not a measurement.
{"molecule": "TiCl4(NMe3)", "what": "How tetrachloro(trimethylamine)titanium ionises, takes up an electron and breaks into ions, in the gas", "formula": "C3H9Cl4NTi", "ligands": {"NMe3": "trimethylamine"}, "about": "Each species is calculated as one molecule in vacuum, in its lowest form found. Molecules are chosen to fill series, and some have never been made.", "series": ["The ions of MCl4(NMe3), in the gas", "The ions of TiCl4L (L neutral), in the gas", "Ions by the loss of Cl from MCl4(NMe3), in the gas", "Ions by the loss of Cl from TiCl4L (L neutral), in the gas", "Ions by the loss of NMe3 from MCl4(NMe3), in the gas", "Ions by the loss of L from TiCl4L (L neutral), in the gas"], "method": {"program": "PySCF 2.15.1, with density fitting. Our own code converges most of its orbitals, by direct minimisation, moves the atoms, and does some of its sums in a faster order.", "structures": "Relaxed in ωB97X-D3(BJ) and def2-TZVP (def2-SVP on C and H past 12 atoms), with core potentials beyond Kr, and with diffuse s and p functions for an anion. Differences of its forces gave the harmonic vibrations. Hirshfeld's charges and spins rest on spherical, spin-restricted Hartree–Fock atoms in their ground configurations, with fractional fillings.", "search": "A neutral's shapes, conformers and spins were searched with the learned potential OrbMol-v2, and then with DFT. Each ion was relaxed in its likely spins, first in def2-SVP, from the neutral's structure, from forms that the potential proposed and, with up to 8 atoms, from stretched and bent ones. It's the lowest form that any start reached, even if its bonds changed. Other isomers weren't searched for, and may lie lower.", "energies": "Differences of single points on those structures, with all electrons and scalar relativity (X2C), in x2c-TZVPPall with diffuse s, p and d functions (on H, x2c-TZVPall with a diffuse s). Each electronic state is the lowest found in ωB97X-D3(BJ), and the other methods start from it. Open shells are unrestricted, and so is a singlet where that was found to lower it. The main method is ωB97M-V, whose VV10 term is added after convergence, and B2GP-PLYP is a double hybrid. Each species has the spin that is lowest in ωB97M-V, unless all three other functionals put another lower. PBE0, and r²SCAN more so, tend to spread a hole or an extra electron too widely, which makes such ions too stable. An anion counts only if it holds its electron, in ωB97M-V and at its own structure, since the energy of one that doesn't depends on the basis.", "shared_terms": "Every method's value includes the same spin–orbit shift, from two-component X2C with Boettger's screening, in a split-valence basis, with 30% exact and 70% non-collinear Slater exchange, whose spin part is scaled where a transition metal's spin would otherwise change. In tests that scaling itself lowered a state by up to 0.14 eV (2% of an ionisation energy), and which states had it isn't recorded. The shift can also miss much of a degenerate level's lowering, which matters most in small radicals of heavy metals. Adiabatic values and thresholds are for 0 K, with the same unscaled zero-point energies. Vertical ones have none. An affinity is positive where the anion lies below the neutral.", "neutrals_whose_search_was_refined_in_PBE0-D3(BJ)_in_dft": ["TiCl4(NMe3)", "TiCl4", "NMe3"]}, "checks_against_measurements": ["On 24 measured vertical ionisation energies of transition metals' compounds (d⁰ and d¹⁰ halides and oxides, metallocenes and two carbonyls), ωB97M-V is off by a mean of 0.22 eV (2.3%), which passes the limit of 5% that was set beforehand, as do its trends. It had no case like this one, so this counts as unchecked.", "On 23 measured adiabatic ionisation energies of transition metals' compounds (small oxides, carbonyls, Cp compounds and three monofluorides), ωB97M-V is off by a mean of 0.22 eV (2.9%), which passes the limit of 5% that was set beforehand, as do its trends. It had no case like this one, so this counts as unchecked.", "On 36 measured adiabatic electron affinities of transition metals' compounds (mostly oxides and carbonyls, with only two halides), ωB97M-V is off by a mean of 0.20 eV (9.8%), which passes the limit of 12% that was set beforehand, as do its trends. It had no case like this one, so this counts as unchecked.", "On 14 measured vertical detachment energies (two thirds of them of metal halides' closed-shell anions), ωB97M-V is off by a mean of 0.13 eV (2.7%), but that is too few to judge. It gave no value for 1 more. Its mean signed error is -2.0%, and its largest is 0.22 eV. Its differences between related molecules are 17% off, and 5 of the 5 that are clearly not zero have the right sign. The other methods' mean errors are PBE0-D3(BJ) 11.1% on 14, r²SCAN-D4 15.0% on 14, B2GP-PLYP-D3(BJ) 5.4% on 14, CCSD(T) 1.2% on 14.", "On 16 measured thresholds of dissociative ionisation (of halomethanes, three hydrides and three carbonyls), ωB97M-V is off by a mean of 0.25 eV (2.1%), which passes the limit of 3% that was set beforehand, as do its trends. It had no case like this one, so this counts as unchecked.", "Vertical affinities and the other thresholds have no check of their own."], "check_of_the_search": "120 of these molecules, of up to 25 atoms, were drawn at random and calculated again from other starts, with twice the search. Of 63 main-group ones, 59 kept their ionisation energies and adiabatic affinity within 0.05 eV (about 0.5% of an ionisation energy), and in 1 a value changed by over 0.2 eV or only one search found the ion. Of 57 with a transition metal, 54 kept their ionisation energies and adiabatic affinity within 0.05 eV (about 0.5% of an ionisation energy), and in none a value changed by over 0.2 eV or only one search found the ion.", "check_in_a_second_code": "Psi4 1.11 repeated ωB97M-V's single points for 56 small molecules drawn at random, from its own first guess and with no search for the electronic state. Of 99 adiabatic ionisation energies and affinities, 88 agree within 0.02 eV (about 0.2% of an ionisation energy, or 1% of an affinity), and 9 differ by over 0.1 eV. In 8 of those Psi4's total energies are the higher, as they would be if it stopped in a higher state. The median difference is 0.3 meV. ", "doubts": ["For 53 smaller compounds of Ti(IV), ωB97M-V's adiabatic affinities were a median 0.24 eV (14%) above CCSD(T)'s, its covalent bond energies 0.31 eV (8%) below, and its thresholds of attachment 0.37 eV (15%) below. The double hybrid's medians were within about 0.1 eV.", "Some of these results are doubtful; see the notes after them."], "ionisation": {"vertical_ionisation_energy": {"eV": {"ωB97M-V": 10.4, "PBE0-D3(BJ)": 10.05, "r²SCAN-D4": 9.78, "B2GP-PLYP-D3(BJ)": 10.3}, "agreement": "They agree on its sign, and span 0.62 eV (6% of ωB97M-V's).", "of_which_eV": {"spin–orbit": -0.01}}, "adiabatic_ionisation_energy": {"the_ion_is": "loosely held pieces", "eV": {"ωB97M-V": 8.14, "PBE0-D3(BJ)": 7.95, "r²SCAN-D4": 7.85, "B2GP-PLYP-D3(BJ)": 8.18}, "agreement": "They agree on its sign, and span 0.33 eV (4% of ωB97M-V's).", "of_which_eV": {"zero-point": -0.12, "spin–orbit": 0.0}}, "the_ion's_relaxation_from_the_neutral's_structure_in_ωB97M-V_eV": -2.15, "the_orbital_that_is_emptied_in_ωB97M-V": {"percent_on": {"N 2p": 46, "Cl 3p": 27, "H 1s": 14, "C 2p": 6}, "rms_radius_Å": 2.3, "without_that_electron_it_is_a": "doublet"}, "notes": ["TiCl4(NMe3)⁺ has 1 stretched or broken Ti–N bond (4.05 Å). Without the long bond, its pieces are TiCl4 (Hirshfeld charge +0.10) and C3H9N (Hirshfeld charge +0.90).", "A spectrum is unlikely to show the adiabatic value, since that form is so unlike the neutral, and a barrier may lie between them."]}, "attachment": {"vertical_electron_affinity": {"eV": {"ωB97M-V": 2.33, "PBE0-D3(BJ)": 2.08, "r²SCAN-D4": 1.69, "B2GP-PLYP-D3(BJ)": 1.87}, "agreement": "They agree on its sign, and span 0.64 eV (27% of ωB97M-V's).", "of_which_eV": {"spin–orbit": 0.01}}, "adiabatic_electron_affinity": {"eV": {"ωB97M-V": 2.89, "PBE0-D3(BJ)": 2.59, "r²SCAN-D4": 2.21, "B2GP-PLYP-D3(BJ)": 2.39}, "agreement": "They agree on its sign, and span 0.68 eV (24% of ωB97M-V's).", "of_which_eV": {"zero-point": 0.05, "spin–orbit": 0.0}}, "anion's_vertical_detachment_energy": {"eV": {"ωB97M-V": 3.29, "PBE0-D3(BJ)": 2.95, "r²SCAN-D4": 2.48, "B2GP-PLYP-D3(BJ)": 2.73}, "agreement": "They agree on its sign, and span 0.81 eV (25% of ωB97M-V's).", "of_which_eV": {"spin–orbit": 0.0}}, "the_ion's_relaxation_from_the_neutral's_structure_in_ωB97M-V_eV": -0.52, "the_extra_electron's_orbital_in_the_relaxed_anion_in_ωB97M-V": {"percent_on": {"Ti 3d": 77, "Cl 3p": 16, "beyond the free atoms' filled and partly filled shells": 7}, "rms_radius_Å": 1.3, "without_that_electron_it_is_a": "singlet"}}, "breaking": {"a_threshold_is": "The least energy that an electron has to bring, for two parts at rest in their lowest forms. An ion can appear later than that, since no barrier or rate of breaking is calculated, and attachment happens only at the molecule's resonances, which aren't calculated either. A negative threshold means that the step gives out energy. To break a bond into neutrals or an ion pair, an electron usually has to excite the molecule first, which can take several eV more than the energy given. Only the breaks that are listed were calculated, and another, such as one within a ligand or the loss of H2 or HX, may need less.", "breaks": [{"parts": [{"species": "TiCl3(NMe3)", "name": "trichloro(trimethylamine)titanium", "spins": {"TiCl3(NMe3)": "doublet", "TiCl3(NMe3)⁺": "singlet", "TiCl3(NMe3)⁻": "triplet"}, "in_ωB97M-V_eV": {"adiabatic ionisation energy": 7.25, "adiabatic electron affinity": 1.54}}, {"species": "Cl", "name": "chlorine atom", "spins": {"Cl": "doublet", "Cl⁺": "triplet", "Cl⁻": "singlet"}, "in_ωB97M-V_eV": {"adiabatic ionisation energy": 12.99, "adiabatic electron affinity": 3.59}}], "thresholds": [{"bond dissociation energy at 0 K": "TiCl4(NMe3) → TiCl3(NMe3) + Cl", "eV": {"ωB97M-V": 2.77, "PBE0-D3(BJ)": 2.97, "r²SCAN-D4": 3.41, "B2GP-PLYP-D3(BJ)": 3.18}, "agreement": "They agree on its sign, and span 0.64 eV (23% of ωB97M-V's).", "of_which_eV": {"zero-point": -0.08, "spin–orbit": -0.04}}, {"dissociative ionisation": "e⁻ + TiCl4(NMe3) → TiCl3(NMe3)⁺ + Cl + 2 e⁻", "eV": {"ωB97M-V": 10.02, "PBE0-D3(BJ)": 9.97, "r²SCAN-D4": 10.02, "B2GP-PLYP-D3(BJ)": 9.96}, "agreement": "They agree on its sign, and span 0.06 eV (1% of ωB97M-V's).", "of_which_eV": {"zero-point": -0.06, "spin–orbit": -0.04}, "dissociation_energy_of_TiCl4(NMe3)⁺_into_these_in_ωB97M-V_eV": 1.88}, {"dissociative ionisation": "e⁻ + TiCl4(NMe3) → TiCl3(NMe3) + Cl⁺ + 2 e⁻", "eV": {"ωB97M-V": 15.76, "PBE0-D3(BJ)": 15.94, "r²SCAN-D4": 16.44, "B2GP-PLYP-D3(BJ)": 16.07}, "agreement": "They agree on its sign, and span 0.68 eV (4% of ωB97M-V's).", "of_which_eV": {"zero-point": -0.08, "spin–orbit": -0.01}, "dissociation_energy_of_TiCl4(NMe3)⁺_into_these_in_ωB97M-V_eV": 7.61}, {"dissociative attachment": "e⁻ + TiCl4(NMe3) → TiCl3(NMe3)⁻ + Cl", "eV": {"ωB97M-V": 1.24, "PBE0-D3(BJ)": 1.61, "r²SCAN-D4": 2.2, "B2GP-PLYP-D3(BJ)": 1.84}, "agreement": "They agree on its sign, and span 0.96 eV (77% of ωB97M-V's).", "of_which_eV": {"zero-point": -0.12, "spin–orbit": -0.04}, "dissociation_energy_of_TiCl4(NMe3)⁻_into_these_in_ωB97M-V_eV": 4.13}, {"dissociative attachment": "e⁻ + TiCl4(NMe3) → TiCl3(NMe3) + Cl⁻", "eV": {"ωB97M-V": -0.81, "PBE0-D3(BJ)": -0.55, "r²SCAN-D4": -0.16, "B2GP-PLYP-D3(BJ)": -0.32}, "agreement": "They agree on its sign, and span 0.65 eV (80% of ωB97M-V's).", "of_which_eV": {"zero-point": -0.08, "spin–orbit": 0.0}, "dissociation_energy_of_TiCl4(NMe3)⁻_into_these_in_ωB97M-V_eV": 2.08}, {"ion pair": "e⁻ + TiCl4(NMe3) → TiCl3(NMe3)⁺ + Cl⁻ + e⁻", "eV": {"ωB97M-V": 6.44, "PBE0-D3(BJ)": 6.45, "r²SCAN-D4": 6.45, "B2GP-PLYP-D3(BJ)": 6.45}, "agreement": "They agree on its sign, and span 0.01 eV (0% of ωB97M-V's).", "of_which_eV": {"zero-point": -0.06, "spin–orbit": 0.0}}]}, {"parts": [{"species": "TiCl4", "name": "titanium tetrachloride", "spins": {"TiCl4": "singlet", "TiCl4⁺": "doublet", "TiCl4⁻": "doublet"}, "in_ωB97M-V_eV": {"adiabatic ionisation energy": 11.32, "adiabatic electron affinity": 3.11}}, {"species": "NMe3", "name": "trimethylamine", "spins": {"NMe3": "singlet", "NMe3⁺": "doublet"}, "in_ωB97M-V_eV": {"adiabatic ionisation energy": 7.72}, "notes": ["No form of NMe3⁻ was found that holds its electron and lies less than 1 eV above NMe3, in ωB97X-D3(BJ) and without zero-point energy."]}], "thresholds": [{"bond dissociation energy at 0 K": "TiCl4(NMe3) → TiCl4 + NMe3", "eV": {"ωB97M-V": 0.73, "PBE0-D3(BJ)": 0.7, "r²SCAN-D4": 0.66, "B2GP-PLYP-D3(BJ)": 0.8}, "agreement": "They agree on its sign, and span 0.14 eV (19% of ωB97M-V's).", "of_which_eV": {"zero-point": -0.11, "spin–orbit": 0.0}}, {"dissociative ionisation": "e⁻ + TiCl4(NMe3) → TiCl4⁺ + NMe3 + 2 e⁻", "eV": {"ωB97M-V": 12.04, "PBE0-D3(BJ)": 11.85, "r²SCAN-D4": 11.77, "B2GP-PLYP-D3(BJ)": 12.08}, "agreement": "They agree on its sign, and span 0.31 eV (3% of ωB97M-V's).", "of_which_eV": {"zero-point": -0.12, "spin–orbit": 0.0}, "dissociation_energy_of_TiCl4(NMe3)⁺_into_these_in_ωB97M-V_eV": 3.9}, {"dissociative ionisation": "e⁻ + TiCl4(NMe3) → TiCl4 + NMe3⁺ + 2 e⁻", "eV": {"ωB97M-V": 8.45, "PBE0-D3(BJ)": 8.26, "r²SCAN-D4": 8.13, "B2GP-PLYP-D3(BJ)": 8.5}, "agreement": "They agree on its sign, and span 0.37 eV (4% of ωB97M-V's).", "of_which_eV": {"zero-point": -0.15, "spin–orbit": 0.0}, "dissociation_energy_of_TiCl4(NMe3)⁺_into_these_in_ωB97M-V_eV": 0.31}, {"dissociative attachment": "e⁻ + TiCl4(NMe3) → TiCl4⁻ + NMe3", "eV": {"ωB97M-V": -2.38, "PBE0-D3(BJ)": -2.13, "r²SCAN-D4": -1.78, "B2GP-PLYP-D3(BJ)": -1.84}, "agreement": "They agree on its sign, and span 0.60 eV (25% of ωB97M-V's).", "of_which_eV": {"zero-point": -0.14, "spin–orbit": 0.0}, "dissociation_energy_of_TiCl4(NMe3)⁻_into_these_in_ωB97M-V_eV": 0.51}, {"ion pair": "e⁻ + TiCl4(NMe3) → TiCl4⁻ + NMe3⁺ + e⁻", "eV": {"ωB97M-V": 5.34, "PBE0-D3(BJ)": 5.43, "r²SCAN-D4": 5.68, "B2GP-PLYP-D3(BJ)": 5.86}, "agreement": "They agree on its sign, and span 0.52 eV (10% of ωB97M-V's).", "of_which_eV": {"zero-point": -0.19, "spin–orbit": 0.0}}]}], "notes": ["In ωB97M-V the lowest dissociative ionisation here is e⁻ + TiCl4(NMe3) → TiCl4 + NMe3⁺ + 2 e⁻, at 8.45 eV. It's the lowest in the other methods too.", "In ωB97M-V the lowest dissociative attachment here is e⁻ + TiCl4(NMe3) → TiCl4⁻ + NMe3, at -2.38 eV. It's the lowest in the other methods too."]}, "structures": [{"species": "TiCl4(NMe3)", "spin": "singlet", "in_ωB97X-D3(BJ)": {"parts": [{"part": "Ti", "count": 1, "Hirshfeld_charge_e": 0.39}, {"part": "Cl", "count": 3, "distances_Å": {"Ti–Cl": 2.202}, "Hirshfeld_charge_e": -0.14}, {"part": "Cl", "count": 1, "distances_Å": {"Ti–Cl": 2.198}, "Hirshfeld_charge_e": -0.16}, {"part": "NMe3", "count": 1, "distances_Å": {"Ti–N": 2.373}, "Hirshfeld_charge_e": 0.2}], "angles_degrees": {"Cl–Ti–Cl": [95, 119], "Cl–Ti–N": [85, 180]}, "zero_point_energy_eV": 3.565, "atoms_Å": "Ti 0.000 0.000 0.000; Cl -0.579 -0.404 2.085; Cl 1.988 -0.633 -0.700; Cl -1.065 -1.728 -0.843; Cl -1.118 1.506 -1.154; C 2.176 1.422 1.880; N 1.155 1.865 0.906; C 1.835 2.627 -0.165; C 0.217 2.776 1.599; H 1.694 0.874 2.698; H 2.706 2.298 2.294; H 2.900 0.765 1.384; H 2.556 1.980 -0.678; H 1.096 2.988 -0.889; H 2.369 3.490 0.270; H -0.537 3.140 0.891; H -0.284 2.241 2.414; H 0.769 3.637 2.015"}}, {"species": "TiCl4(NMe3)⁺", "spin": "doublet", "⟨S²⟩_in_ωB97M-V": 0.75, "starts_relaxed": {"by the learned potential": 22, "by DFT": 3}, "in_ωB97X-D3(BJ)": {"parts": [{"part": "Ti", "count": 1, "Hirshfeld_charge_e": 0.43, "Hirshfeld_spin": 0.0}, {"part": "Cl", "count": 3, "distances_Å": {"Ti–Cl": 2.167}, "Hirshfeld_charge_e": -0.1, "Hirshfeld_spin": 0.0}, {"part": "Cl", "count": 1, "distances_Å": {"Ti–Cl": 2.127}, "Hirshfeld_charge_e": -0.03, "Hirshfeld_spin": 0.0}, {"part": "NMe3", "count": 1, "distances_Å": {"Ti–N": 4.055}, "Hirshfeld_charge_e": 0.9, "Hirshfeld_spin": 1.0}], "angles_degrees": {"Cl–Ti–Cl": [107, 112], "Cl–Ti–N": [68, 180]}, "zero_point_energy_eV": 3.443, "atoms_Å": "Ti 0.000 0.000 0.000; Cl 1.826 0.055 -1.165; Cl -0.134 1.887 1.058; Cl -1.707 -0.340 -1.224; Cl 0.244 -1.551 1.493; C 3.908 -0.483 1.772; N 3.250 0.675 2.329; C 3.432 1.971 1.721; C 2.444 0.543 3.520; H 3.142 -1.241 1.531; H 4.580 -0.910 2.537; H 4.470 -0.209 0.872; H 3.116 1.912 0.665; H 2.848 2.730 2.253; H 4.507 2.222 1.741; H 1.431 0.923 3.304; H 2.400 -0.504 3.840; H 2.882 1.174 4.313"}}, {"species": "TiCl4(NMe3)⁻", "spin": "doublet", "⟨S²⟩_in_ωB97M-V": 0.75, "starts_relaxed": {"by the learned potential": 22, "by DFT": 2}, "in_ωB97X-D3(BJ)": {"parts": [{"part": "Ti", "count": 1, "Hirshfeld_charge_e": 0.26, "Hirshfeld_spin": 0.9}, {"part": "Cl", "count": 2, "distances_Å": {"Ti–Cl": 2.327}, "Hirshfeld_charge_e": -0.3, "Hirshfeld_spin": 0.02}, {"part": "Cl", "count": 1, "distances_Å": {"Ti–Cl": 2.318}, "Hirshfeld_charge_e": -0.28, "Hirshfeld_spin": 0.0}, {"part": "Cl", "count": 1, "distances_Å": {"Ti–Cl": 2.322}, "Hirshfeld_charge_e": -0.36, "Hirshfeld_spin": 0.03}, {"part": "NMe3", "count": 1, "distances_Å": {"Ti–N": 2.427}, "Hirshfeld_charge_e": -0.01, "Hirshfeld_spin": 0.02}], "angles_degrees": {"Cl–Ti–Cl": [94, 96, 114, 122], "Cl–Ti–N": [84, 85, 179]}, "zero_point_energy_eV": 3.516, "atoms_Å": "Ti 0.000 0.000 0.000; Cl -0.697 -0.353 2.191; Cl 2.104 -0.639 -0.731; Cl -1.059 -1.857 -0.905; Cl -1.262 1.591 -1.136; C 2.172 1.461 1.888; N 1.162 1.920 0.924; C 1.818 2.661 -0.163; C 0.218 2.815 1.611; H 1.675 0.891 2.685; H 2.709 2.324 2.330; H 2.890 0.805 1.379; H 2.533 2.003 -0.673; H 1.058 2.986 -0.886; H 2.351 3.547 0.237; H -0.544 3.155 0.899; H -0.278 2.267 2.422; H 0.754 3.692 2.028"}}], "notes_on_the_results": {"doubts": ["ωB97M-V lies 0.37 eV outside the other functionals' range for e⁻ + TiCl4(NMe3) → TiCl3(NMe3)⁻ + Cl (and over 0.3 eV for the adiabatic electron affinity and the anion's vertical detachment energy), so the main value is unsure. In smaller compounds of transition metals where it did so, CCSD(T) usually lay towards the others."]}, "run_times": ["ωB97X-D3(BJ) relaxations of a neutral species, with its vibrations, and its single points in four functionals and with spin–orbit coupling, and its ions at that structure, its Hartree–Fock orbitals and its dipole in small fields, in PySCF, 2 runs (17 to 18 atoms): 1,549 to 2,039 s each on 8 vCPUs (AMD EPYC).", "search over the ions' shapes, conformers and spins, with the learned potential OrbMol-v2, 4 runs (5 to 18 atoms): 18 to 66 s each on 4 vCPUs (AMD EPYC).", "ωB97X-D3(BJ) relaxations of a cation, with its vibrations, and its single points in four functionals and with spin–orbit coupling, in PySCF, 2 runs (17 to 18 atoms): 1,385 to 3,858 s each on 8 vCPUs (AMD EPYC).", "ωB97X-D3(BJ) relaxations of an anion, with its vibrations, and its single points in four functionals and with spin–orbit coupling, in PySCF, 2 runs (17 to 18 atoms): 2,871 to 3,354 s each on 8 vCPUs (AMD EPYC, Intel Xeon).", "search over shapes, conformers and spins, with the learned potential OrbMol-v2 (17 atoms): 47 s on 4 vCPUs (AMD EPYC).", "ωB97X-D3(BJ) relaxations of a neutral species, with its vibrations, and its single points in four functionals and with spin–orbit coupling, and its ions at that structure, its Hartree–Fock orbitals and its dipole in small fields, in PySCF, 3 runs (1 to 13 atoms): 20 to 949 s each on 4 vCPUs (AMD EPYC).", "ωB97X-D3(BJ) relaxations of a cation, with its vibrations, and its single points in four functionals and with spin–orbit coupling, in PySCF, 3 runs (1 to 13 atoms): 14 to 851 s each on 4 vCPUs (AMD EPYC).", "ωB97X-D3(BJ) relaxations of an anion, with its vibrations, and its single points in four functionals and with spin–orbit coupling, in PySCF, 2 runs (1 to 5 atoms): 13 to 636 s each on 4 vCPUs (AMD EPYC).", "ωB97X-D3(BJ) relaxations of an anion, in PySCF (13 atoms): 129 s on 4 vCPUs (AMD EPYC)."]}